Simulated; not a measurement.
{"step": "CH3N(CH3)CHO* → CH3N(CH3)CO* + H*", "face": "Cu(111)", "about": "Part of a network of reactions for the thermal atomic layer deposition of Cu on itself. The slab was cut from the crystal at rev-vdW-DF2's lattice (a = 3.608 Å), and is 6.2 Å thick, with its lowest 50% of atoms held. In rev-vdW-DF2's tests of this slab with Cl, CO and an adatom, a finer k-mesh than the energies' moved an energy of adsorption by up to 0.02 eV (1.4%), a wider cell (where the site was the same) by 0.03 eV (2.2%), and more held layers by 0.04 eV (3.0%), where the percentages are of those energies' mean size.", "method": "Plane-wave PAW DFT in our DFT code. rev-vdW-DF2 made the structures and vibrations, from starts that learned potentials proposed, and r²SCAN+rVV10, optB88-vdW and RPBE are single points on those structures. optB88-vdW is close kin to rev-vdW-DF2, so their agreement shows little, and RPBE has no dispersion, so it binds large fragments too weakly. A star marks what is adsorbed. Each fragment is alone in its cell on a clean face, where a film that grows is crowded and rough. Energies are electronic, with no zero-point energy unless they say so. The slab is Cu64, with its lowest 32 atoms held, in a cell of 0.90 nm² by 25 Å, with a dipole correction. Its k-mesh is 2×2 shifted for structures and 4×4 shifted for energies, which are extrapolated from a Gaussian smearing of 0.2 eV. Each energy had a search for lower electronic states. rev-vdW-DF2's also tested for a magnet, and the other methods have spin only where it found one. Wavenumbers are with the slab held still, so by the reduced mass the stretch of a bond to one of its atoms is too low, by up to about half where that atom is much the lighter. Reactants and products are each at their lowest found, and apart, from runs that aren't among those timed here. Free molecules and solids were relaxed in rev-vdW-DF2 too, in cells and meshes of their own, and each method has one cutoff for them and the slab. Atoms count as bonded within 1.22 times the sum of their covalent radii plus 0.1 Å, and hollows of different stacking aren't told apart.", "search": "The learned potential PET-MAD began 18 scans and 40 guesses with the bonds half made, and refined the lowest, which it also tried at 24 other places. Another learned potential climbed from 32 copies of the lowest tops. DFT tried 1 of the lowest paths, and a lower one may exist. Moves between sites and conformers are taken to be faster than the step. One calculator jumped between all these structures, which is the likely cause of any warning on its trajectory's energy.", "known_errors": ["Against 15 barriers of small molecules on Ru, Rh, Ir and NiAl, derived from measurements (three are those of functionals that match molecular beams, one of them RPBE), the mean absolute error was 0.41 eV (46% of the mean size) in rev-vdW-DF2, 0.50 (55%) in r²SCAN+rVV10, 0.35 (39%) in optB88-vdW and 0.16 (18%) in RPBE. On average rev-vdW-DF2 put the 7 from the gas 0.56 eV (77%) too low, the 5 splittings on the surface 0.29 eV (31%) too low and the 3 recombinations 0.28 eV (22%) too high. In rev-vdW-DF2, 29 differences between them of over 0.2 eV (0.87 on average) were 58% off, and 86% had the right sign. So rev-vdW-DF2 missed our pass mark (0.2 eV and 25%, with differences under 50% off and 85% right in sign). RPBE met it. Trends between faces are barely tested. No measured case had a halogen, a precursor or a large ligand, or was on Mo or a silicide.", "A random 162 steps were searched again on PET-MAD alone, about three times as hard and from another seed. In rev-vdW-DF2 its top was over 0.1 eV lower (about 14% of a typical barrier) in 24, and that much higher in 11. Only 10 of the lower ones were converged saddles that lead to the products, and those were at most 0.5 eV lower.", "As a test of the program alone, VASP made r²SCAN+rVV10 single points on the same structures for 1099 steps of smaller fragments without spin. Its barriers differed from our DFT code's by a mean 0.004 eV (0.6% of their mean size), and by at most 0.03."], "outcome": "The top is a saddle that was converged on DFT's forces, with a negative curvature along its mode. DFT relaxations from its two sides gave the structures before and after it. Those could stop at 0.05 eV/Å, so either may be a shelf and no true minimum.", "top_above_the_reactants_eV": {"rev-vdW-DF2": 1.08, "r²SCAN+rVV10": 0.99, "optB88-vdW": 1.19, "RPBE": 1.25, "range": "0.26 eV, 23% of their mean size (0.20 eV without RPBE)"}, "top_above_the_free_molecule_eV": {"rev-vdW-DF2": 0.44, "r²SCAN+rVV10": 0.11, "optB88-vdW": 0.45, "RPBE": 1.47, "range": "1.36 eV, 220% of their mean size (0.34 eV without RPBE)", "signs": "agree"}, "reaction_energy_eV": {"rev-vdW-DF2": 0.4, "r²SCAN+rVV10": 0.22, "optB88-vdW": 0.48, "RPBE": 0.52, "range": "0.30 eV, 74% of their mean size (0.26 eV without RPBE)", "signs": "agree"}, "rates": {"about": "By transition-state theory, at kT/h over the highest in free energy of the top and the two sides, with no tunnelling, diffusion or count of equivalent paths. Where two fragments meet, a constant is per site, and is to be multiplied by both coverages. The adsorbate's atoms vibrate harmonically on a rigid slab, with imaginary modes and those under 50 cm⁻¹ raised to that, which understates the entropy of what is loosely bound.", "°C": [200, 300, 400], "forward": {"rev-vdW-DF2_zero_point_change_to_the_top_eV": -0.2, "rev-vdW-DF2_prefactor_over_the_top_at_300_°C_per_s": "3.0e+12", "log10_rate_constant_per_s": {"rev-vdW-DF2": [3.0, 4.7, 5.9], "r²SCAN+rVV10": [3.9, 5.5, 6.6], "optB88-vdW": [1.8, 3.7, 5.1], "RPBE": [1.2, 3.2, 4.6], "range": [2.7, 2.3, 2.0], "range_without_RPBE": [2.1, 1.8, 1.5]}}, "backward": {"rev-vdW-DF2_zero_point_change_to_the_top_eV": -0.04, "rev-vdW-DF2_prefactor_over_the_top_at_300_°C_per_s": "8.9e+12", "log10_rate_constant_per_s": {"rev-vdW-DF2": [6.1, 7.3, 8.2], "r²SCAN+rVV10": [5.1, 6.5, 7.5], "optB88-vdW": [5.7, 7.0, 7.9], "RPBE": [5.5, 6.9, 7.8], "range": [1.0, 0.8, 0.7], "range_without_RPBE": [1.0, 0.8, 0.7]}}, "from_the_gas": {"about": "Of an ideal gas that is trapped at every collision, and then either leaves or takes this step, on 15 sites a nm².", "collisions_per_site_and_s_at_10_Pa": [9400.0, 8600.0, 7900.0], "log10_chance_per_collision": {"rev-vdW-DF2": [-7.5, -6.8, -6.2], "r²SCAN+rVV10": [-3.9, -3.8, -3.7], "optB88-vdW": [-7.6, -6.9, -6.3], "RPBE": [-18.5, -15.8, -13.9], "range": [14.6, 12.0, 10.2], "range_without_RPBE": [3.7, 3.1, 2.6]}}}, "in_rev-vdW-DF2": {"apart": {"CH3N(CH3)CHO*": "O to 1 Cu", "CH3N(CH3)CO*": "C to 1 Cu; O to 1 Cu", "H*": "H to 3 Cu"}, "along_the_path": {"before": {"eV_against_the_top_on_the_structures_mesh": -1.03, "parting_C10–H11_Å": 1.11, "bonded": "O to 1 Cu"}, "top": {"eV_against_the_top_on_the_structures_mesh": 0.0, "parting_C10–H11_Å": 1.57, "bonded": "C to 1 Cu; H to 1 Cu; O to 1 Cu"}, "after": {"eV_against_the_top_on_the_structures_mesh": -0.56, "parting_C10–H11_Å": 2.8, "bonded": "C to 2 Cu; H to 3 Cu; O to 1 Cu"}}, "at_the_top": {"bonds_to_the_slab_Å": {"C10–Cu(s)": [2.06], "H11–Cu(s)": [1.66], "O12–Cu(s)": [2.08]}, "own_bonds_Å": {"C1–N5": 1.46, "N5–C6": 1.45, "N5–C10": 1.35, "C10–O12": 1.26}, "bader_charge_e": -0.29, "bader_charges_e": {"C1": 0.33, "N5": -1.1, "C6": 0.34, "C10": 1.16, "O12": -1.13}, "work_function_eV": {"clean": 5.02, "with_it": 3.77}, "d_band_centre_of_the_bonded_atoms_when_clean_eV": -2.44, "largest_move_of_a_slab_atom_Å": 0.11, "wavenumbers_cm-1": "947i 41 57 81 102 112 140 175 204 252 382 410 505 647 711 866 1032 1058 1075 1126 1216 1240 1329 1380 1395 1412 1434 1440 1448 1529 2907 2934 2968 2990 2997 3070", "structure_Å": "C1 0.00 0.00 4.37; H2 1.05 0.28 4.57; H3 -0.60 0.90 4.24; H4 -0.38 -0.59 5.22; N5 -0.08 -0.80 3.15; C6 0.63 -2.07 3.17; H7 0.36 -2.62 4.08; H8 1.72 -1.92 3.13; H9 0.33 -2.68 2.30; C10 -0.61 -0.28 2.03; H11 -1.34 -1.38 1.18; O12 -1.20 0.83 2.03; Cu(s) -0.19 -0.86 0.10; Cu(s) -1.55 1.42 0.07"}}, "notes": ["In RPBE the reactant lies above the free molecule at this structure, so that method's rates here mean little.", "No barrier was sought between the gas and its adsorbed state."], "run_times": ["a search for a fragment's poses with the learned potential PET-MAD (76 atoms): 429 s on 16 vCPUs (Intel Xeon).", "a search for a step's saddles with the learned potential PET-MAD (76 atoms): 488 s on 16 vCPUs (Intel Xeon).", "rev-vdW-DF2 search for a saddle and its ends in our DFT code, with the learned potential PET-MAD choosing the steps (76 atoms): 1,112 s on 16 vCPUs (Intel Xeon).", "rev-vdW-DF2 relaxation of a slab in our DFT code (64 atoms): 33 s on 16 vCPUs (AMD EPYC).", "rev-vdW-DF2 single point on a slab in our DFT code, with a search for lower electronic states, 3 runs (64 to 76 atoms): 22 to 688 s each on 16 vCPUs (AMD EPYC, Intel Xeon).", "r²SCAN+rVV10 single point on a slab in our DFT code, with a search for lower electronic states, 2 runs (64 to 76 atoms): 210 to 660 s each on 16 vCPUs (AMD EPYC, Intel Xeon).", "optB88-vdW single point on a slab in our DFT code, with a search for lower electronic states, 2 runs (64 to 76 atoms): 73 to 85 s each on 16 vCPUs (AMD EPYC, Intel Xeon).", "RPBE single point on a slab in our DFT code, with a search for lower electronic states, 2 runs (64 to 76 atoms): 50 to 66 s each on 16 vCPUs (AMD EPYC).", "searches for saddles and their ends with a learned potential, and not DFT (76 atoms): 26 s on one shared H100.", "rev-vdW-DF2 force constants of an adsorbate by finite differences in our DFT code, 2 runs (76 atoms): 446 to 560 s each on 16 vCPUs (AMD EPYC)."]}